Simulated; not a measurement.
{"formula": "Y4CuC2S", "space_group": "P-6m2", "property": "relaxed structure and formation energy", "method": {"name": "r²SCAN", "program": "dft", "known_error": "On alloys and other crystals with few anions or none in our tests, it missed measured formation enthalpies by 0.05 eV per atom and volumes by 1.5% on average. Its competing phases and elements may have used any of our builds. Put on one zero, their energies agreed within 0.13 meV per atom in nine of ten, but about one magnetic run in fifty ended in another state."}, "notes": ["A learned potential took the relaxation's first steps, and DFT finished it. No distortion of lower symmetry was looked for, except any that an order of spins or orbitals brings, so the crystal may be unstable against one.", "The hull is built from a list of measured and predicted phases of these elements, in the same method. Most of those were relaxed by a learned potential and then loosely by DFT, which in a few left the potential's cell as it was.", "In our tests the cohesive energies of 22 transition metals missed by 0.4 eV per atom on average, and a compound carries its elements' errors in proportion.", "The states at the Fermi level are averaged over about 0.1 eV.", "A label such as Y1 counts that element's sites, in the structure's order.", "Our list of phases has no other structure of this formula, so none was compared."], "structure": {"cell": {"a": 3.691, "c": 13.155}, "sites": [["Y", "2g", 0, 0, 0.3573], ["Y", "2h", "1/3", "2/3", 0.1538], ["Cu", "1a", 0, 0, 0], ["C", "2i", "2/3", "1/3", 0.2544], ["S", "1d", "1/3", "2/3", 0.5]], "relaxed_in": "r²SCAN", "before_relaxation": {"source": "a calculated one from the Open Quantum Materials Database", "space_group": "P-6m2", "cell": {"a": 3.688, "c": 13.282}, "sites": [["Y", "2g", 0, 0, 0.3584], ["Y", "2h", "1/3", "2/3", 0.1567], ["Cu", "1a", 0, 0, 0], ["C", "2i", "2/3", "1/3", 0.2551], ["S", "1d", "1/3", "2/3", 0.5]]}}, "values": {"formation_energy_eV_per_atom": -0.863, "energy_above_hull_meV_per_atom": 88, "cohesive_energy_eV_per_atom": 5.68, "band_gap_eV": 0.0, "states_at_fermi_level_per_eV_per_atom": 0.28, "unenhanced_sommerfeld_coefficient_mJ_per_K2_per_mol_of_atoms": 0.66, "density_g_per_cm3": 5.08, "volume_Å3_per_atom": 19.4, "magnetic_order": "none", "dimensions_of_bonding": 3, "is_polar": false, "nearest_neighbours_Å": {"Y–C": 2.51, "Y–S": 2.84, "Y–Cu": 2.94}, "neighbours": {"Y1": "3 C at 2.52 Å, 3 S at 2.84 Å and 10 Y (3 at 3.42, 6 at 3.69 and 1 at 3.76 Å) [YC₃S₃ octahedron, angles 81 to 94°]", "Y2": "3 C at 2.51 Å, 3 Cu at 2.94 Å and 9 Y (3 at 3.42 and 6 at 3.69 Å)", "Cu": "6 Y at 2.94 Å [trigonal prism]", "C": "6 Y (3 at 2.51 and 3 at 2.52 Å)", "S": "6 Y at 2.84 Å"}, "shortest_distances_of_other_pairs_Å": {"Cu–Cu": 3.69}, "lowest_mixture_of_other_formulas": [{"formula": "Y6C3S2", "space_group": "C2/m", "share_of_atoms": 0.688, "formation_energy_eV_per_atom": -1.234, "structure_is_from": "Alexandria"}, {"formula": "YCu2", "space_group": "Imma", "share_of_atoms": 0.188, "formation_energy_eV_per_atom": -0.244, "structure_is_from": "the Materials Project"}, {"formula": "Y3C4", "space_group": "P4/mnc", "share_of_atoms": 0.087, "formation_energy_eV_per_atom": -0.475, "structure_is_from": "the Materials Project"}, {"formula": "Y2C", "space_group": "R-3m", "share_of_atoms": 0.037, "formation_energy_eV_per_atom": -0.418, "structure_is_from": "the Materials Project"}], "energy_above_that_mixture_meV_per_atom": 88}, "notes_on_the_results": {"notes": ["Through its 3 C and 3 S, Y1 shares a face with 1 Y, edges with 9 Y, and corners with 9 Y (Y–C/S–Y 136 to 179°). Through its 3 C, Y2 shares edges with 3 Y, and corners with 9 Y (Y–C–Y 95 to 179°). That count leaves out Cu.", "The formation energy is relative to hcp Y (ferromagnetic in r²SCAN, unlike the real metal; the moments lower that metal by about 40 meV per Y atom), fcc Cu, graphite and orthorhombic S₈.", "No lower state came from starting with parallel spins."]}, "run_times": {"relaxation_and_ground_state": ["The learned potential PET-MAD, first guess at the structure, which DFT may not use (8 atoms): 14 s on 4 vCPUs (Intel Xeon).", "r²SCAN single point, 5 runs (8 atoms): from 10 s (300 k-points, light settings) to 17 s (784 k-points) on 4 vCPUs (AMD EPYC), summing to 65 s.", "r²SCAN relaxation (8 atoms, 300 k-points, 5 steps): 23 s on 4 vCPUs (AMD EPYC).", "r²SCAN single point with band energies (8 atoms, 363 k-points, bands at 125 k-points): 21 s on 4 vCPUs (AMD EPYC).", "Together these used 8.2 vCPU-minutes."]}}